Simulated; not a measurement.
{"material": "amorphous SiO₂/largely crystalline HfO₂ with an oxide layer of 75% Nb and 25% Ge", "family": "dipole layers between amorphous silica and largely crystalline hafnia", "design": {"dopant": "Ge", "codopant": "Nb", "share": 75}, "added_cations_1e14_per_cm2": {"Ge": 1.81, "Nb": 5.44}, "method": "Learned potentials made this structure. NEP89 quenched the two films, and PET-MAD relaxed them, and then, with every mass set to 25 u, melted the middle of the stack at 5000 K, held it at 3200 K for 4.5 ps, cooled it to 1400 K in 9 ps and then to 100 K, and relaxed it. r²SCAN at 500 eV (PAW, Γ point, dipole correction) then relaxed it for up to 12 steps, towards 0.12 eV/Å. Atoms tagged 0 stayed where the potentials put them, and those tagged 2 moved as one body. The undoped stacks' and crystalline oxides' values were calculated beforehand in the DFT code, with the same PAW files. A threshold shift is the vacuum step of a blank, which is the same stack with a layer of HfO₂, less this stack's.", "check_against_measurements": "This method missed its check: for six elements, differences between mean shifts were 0.32 V off, where 0.25 was allowed and predicting no change gives 0.44. That supports a large change's direction, and not its size. The other quantities are unchecked. No measured shift was compared for Ge. No measured shift was compared for Nb.", "limits": "There is no silicon channel, gate metal or fixed charge, and the layer was put at the interface by hand. The potentials have no explicit long-range electrostatics. PET-MAD's energies favour large dipoles more than r²SCAN's do, so it probably exaggerates differences between layers. The slab's free faces can set its gap. The melt's height is fixed by an assumed volume for each oxide, which the added thickness mostly repeats.", "note": "This is one small glass. Its step scatters from glass to glass by 0.6 to 1.2 V, depending on the layer, so only the mean of many is a prediction. A state's shares are as the DFT code divides it among the atoms, and another division would give other shares.", "zero_of_the_shifts": "The blank only adds HfO₂ to HfO₂, which should shift nothing, yet its vacuum step lies 0.26 ± 0.05 V from that of the stack with no layer, for an unknown cause. So the zero of these shifts is unsure by about that much, and those from the blank were mostly more negative than the measured ones. This layer's mean shift is negative from the blank and positive from the stack with no layer, so the calculation doesn't show which way it moves a threshold.", "threshold_shift_of_all_cells_V": {"mean": -0.16, "standard_error": 0.061, "cells": 126, "mean_from_the_stack_with_no_layer": 0.1}, "r2SCAN": {"vacuum_step_hafnia_less_silica_eV": -0.696, "slab_gap_eV": 3.077, "highest_filled_state_shares": {"Si": 0.0, "O": 0.95, "Hf": 0.05, "Nb": 0.0, "Ge": 0.0}, "lowest_empty_state_shares": {"Si": 0.01, "O": 0.32, "Hf": 0.01, "Nb": 0.65, "Ge": 0.01}, "threshold_shift_V": -1.446, "largest_force_left_eV_per_angstrom": 0.112, "dopants": {"Ge": {"effective_coordination_number": 3.98, "oxygen_bond_angstrom": 1.748, "share_of_its_oxygens_on_Si": 0.5, "share_of_its_oxygens_on_Hf": 0.12}, "Nb": {"effective_coordination_number": 4.81, "oxygen_bond_angstrom": 1.929, "share_of_its_oxygens_on_Si": 0.41, "share_of_its_oxygens_on_Hf": 0.37}}, "Si_O_Si_bridges": 39, "oxygens_on_one_Si": 18, "O_O_bonds": 0}, "structure_from_the_learned_potentials": {"cell_angstrom": [10.5, 10.5, 30.0], "elements": "Si Si O O O Si O Si Si O O Si O O Si O O O O O O Si O O Si Si Si Si O O O Si O O O O Si O Si O O O O O Si O O O Si O O Si O Si O O Si O O O Si O Si O O O O O Si O Si O Hf O Hf O O O O O O O O O Hf Hf Hf Hf O O O O O O O Hf Hf Hf O O O O O Hf Hf O O O O Hf O Hf O O O Hf O Hf Hf O Hf O O Hf O O O O Hf Hf Hf O Hf O O O O O Hf O Hf O O O O O O O O O O O Nb Ge O O Nb O O O O O Nb O Nb Ge O Nb O O Nb", "tags": "110100111011100001001011010000100110001000000011011111000101111100111011111111111121212121222112112221222221222212122122121212212121112121111222111111111111111111111111111", "positions_angstrom": [[9.6, 3.043, 12.614], [5.732, 7.549, 9.697], [6.332, 1.3, 5.388], [8.806, 7.03, 13.587], [5.314, 8.679, 8.595], [4.929, 1.329, 6.242], [6.139, 2.351, 16.272], [8.224, 4.912, 10.507], [1.014, 2.252, 10.558], [9.841, 3.925, 7.115], [6.788, 4.768, 11.243], [8.826, 10.045, 16.434], [5.907, 5.001, 17.38], [1.359, 10.039, 5.635], [8.41, 9.022, 7.582], [3.289, 8.158, 5.815], [5.456, 6.79, 6.611], [9.219, 4.251, 11.594], [3.045, 9.826, 7.828], [9.927, 9.384, 7.153], [4.551, 6.601, 10.219], [8.284, 3.799, 7.577], [2.762, 10.217, 12.461], [1.973, 8.626, 10.536], [10.483, 0.13, 6.28], [9.919, 7.814, 12.691], [7.74, 1.018, 6.162], [6.879, 6.454, 7.306], [4.402, 2.863, 6.322], [0.426, 1.409, 7.15], [10.367, 1.977, 11.662], [3.821, 6.833, 6.594], [3.861, 0.31, 5.551], [6.327, 0.298, 14.556], [3.568, 0.313, 15.316], [8.003, 7.577, 6.977], [0.567, 2.962, 7.541], [3.082, 6.84, 8.072], [1.868, 7.194, 11.324], [7.867, 2.301, 7.149], [8.279, 9.181, 9.174], [9.19, 0.723, 5.409], [6.716, 6.516, 8.925], [3.444, 5.372, 5.968], [4.472, 10.071, 8.601], [1.948, 3.514, 6.967], [2.767, 7.509, 12.687], [4.076, 10.31, 10.152], [2.856, 9.693, 6.197], [6.557, 7.308, 15.302], [2.224, 5.918, 10.356], [3.448, 5.836, 9.28], [6.649, 8.123, 10.889], [2.451, 1.493, 15.066], [8.104, 3.951, 9.168], [0.556, 2.949, 9.159], [3.469, 4.04, 6.917], [0.44, 8.735, 13.548], [7.447, 10.14, 6.944], [1.839, 2.143, 16.382], [5.795, 4.345, 12.415], [1.699, 0.816, 10.267], [8.136, 7.425, 15.048], [1.95, 3.334, 11.318], [3.98, 4.497, 8.422], [5.157, 0.792, 7.775], [0.406, 6.808, 11.893], [9.141, 8.73, 11.607], [2.611, 10.114, 10.861], [7.414, 4.981, 6.881], [8.234, 8.094, 10.442], [8.696, 6.495, 10.323], [7.366, 6.708, 20.386], [6.789, 7.569, 18.601], [0.055, 1.604, 17.174], [0.916, 2.639, 18.841], [9.449, 0.338, 21.076], [3.008, 2.456, 13.915], [9.009, 5.75, 19.693], [10.375, 3.814, 13.875], [5.975, 2.468, 21.043], [7.653, 3.318, 19.07], [2.429, 9.596, 24.603], [5.88, 5.54, 20.36], [2.427, 2.912, 23.078], [5.96, 3.162, 18.045], [5.926, 8.16, 23.084], [9.576, 3.938, 19.207], [4.177, 6.757, 22.598], [4.306, 10.114, 19.89], [9.429, 9.592, 24.608], [7.677, 9.279, 22.791], [2.426, 1.535, 24.55], [9.514, 8.058, 20.707], [9.924, 3.675, 17.086], [4.179, 0.246, 24.175], [9.452, 9.7, 19.372], [5.591, 6.87, 17.121], [2.428, 6.786, 24.553], [0.678, 9.279, 22.788], [0.68, 6.758, 22.597], [10.327, 10.069, 17.122], [0.677, 4.029, 22.785], [5.927, 2.912, 23.078], [7.678, 0.245, 24.176], [2.425, 4.344, 24.604], [7.676, 6.759, 22.597], [9.336, 1.364, 18.838], [4.176, 1.508, 22.594], [7.678, 5.495, 24.177], [0.68, 1.507, 22.592], [9.428, 2.911, 23.078], [9.474, 2.886, 20.942], [5.929, 4.34, 24.607], [7.485, 10.015, 20.143], [4.177, 5.496, 24.179], [7.679, 1.507, 22.593], [5.987, 9.589, 18.917], [0.678, 5.495, 24.176], [9.428, 6.782, 24.551], [7.754, 1.538, 20.404], [4.178, 4.03, 22.79], [3.3, 5.029, 20.402], [9.428, 8.161, 23.082], [5.313, 9.209, 16.9], [4.181, 9.282, 22.786], [9.428, 1.531, 24.546], [5.826, 8.088, 20.928], [2.429, 8.162, 23.081], [4.347, 1.474, 20.415], [0.678, 0.246, 24.174], [0.924, 5.821, 15.838], [0.582, 1.373, 20.507], [6.096, 1.179, 18.912], [5.927, 9.59, 24.612], [2.375, 7.666, 20.918], [9.428, 4.342, 24.605], [2.476, 2.36, 20.873], [4.229, 6.824, 20.397], [8.459, 2.119, 13.278], [0.632, 6.828, 20.36], [5.929, 1.53, 24.545], [7.678, 4.03, 22.788], [5.925, 6.781, 24.553], [3.916, 6.42, 15.791], [0.822, 4.87, 19.952], [0.912, 10.223, 19.569], [4.433, 3.831, 11.721], [7.956, 9.694, 17.735], [2.544, 4.954, 17.692], [4.06, 2.797, 18.805], [2.097, 8.306, 15.724], [4.027, 6.611, 13.944], [5.07, 9.842, 15.307], [8.851, 6.32, 16.015], [2.878, 5.14, 13.562], [7.133, 2.086, 14.694], [4.283, 8.66, 14.211], [8.784, 1.126, 15.922], [8.091, 3.82, 15.22], [8.64, 8.955, 15.269], [0.968, 7.253, 18.376], [9.675, 4.677, 15.495], [5.497, 5.766, 13.214], [2.496, 3.94, 19.2], [2.972, 3.643, 12.659], [3.981, 7.18, 18.387], [2.126, 9.348, 14.092], [1.258, 0.482, 14.549], [6.113, 3.202, 13.514], [2.04, 6.758, 16.929]]}, "structure_after_r2SCAN": {"cell_angstrom": [10.5, 10.5, 30.0], "elements": "Si Si O O O Si O Si Si O O Si O O Si O O O O O O Si O O Si Si Si Si O O O Si O O O O Si O Si O O O O O Si O O O Si O O Si O Si O O Si O O O Si O Si O O O O O Si O Si O Hf O Hf O O O O O O O O O Hf Hf Hf Hf O O O O O O O Hf Hf Hf O O O O O Hf Hf O O O O Hf O Hf O O O Hf O Hf Hf O Hf O O Hf O O O O Hf Hf Hf O Hf O O O O O Hf O Hf O O O O O O O O O O O Nb Ge O O Nb O O O O O Nb O Nb Ge O Nb O O Nb", "tags": "110100111011100001001011010000100110001000000011011111000101111100111011111111111121212121222112112221222221222212122122121212212121112121111222111111111111111111111111111", "positions_angstrom": [[9.728, 3.149, 12.567], [5.747, 7.555, 9.699], [6.332, 1.3, 5.388], [8.898, 7.05, 13.582], [5.314, 8.679, 8.595], [4.929, 1.329, 6.242], [6.293, 2.503, 16.199], [8.328, 4.951, 10.469], [1.09, 2.238, 10.514], [9.841, 3.925, 7.115], [6.949, 4.849, 11.291], [8.907, 10.197, 16.281], [5.964, 5.16, 17.248], [1.359, 10.039, 5.635], [8.41, 9.022, 7.582], [3.289, 8.158, 5.815], [5.456, 6.79, 6.611], [9.412, 4.305, 11.466], [3.045, 9.826, 7.828], [9.927, 9.384, 7.153], [4.56, 6.611, 10.212], [8.284, 3.799, 7.577], [2.734, 10.278, 12.359], [1.973, 8.625, 10.443], [10.483, 0.13, 6.28], [9.974, 7.878, 12.677], [7.74, 1.018, 6.162], [6.879, 6.454, 7.306], [4.402, 2.863, 6.322], [0.426, 1.409, 7.15], [10.544, 2.036, 11.719], [3.821, 6.833, 6.594], [3.861, 0.31, 5.551], [6.386, 0.424, 14.438], [3.612, 0.398, 15.169], [8.003, 7.577, 6.977], [0.567, 2.962, 7.541], [3.082, 6.84, 8.072], [1.882, 7.222, 11.28], [7.867, 2.301, 7.149], [8.279, 9.181, 9.174], [9.19, 0.723, 5.409], [6.716, 6.516, 8.925], [3.444, 5.372, 5.968], [4.472, 10.071, 8.601], [1.948, 3.514, 6.967], [2.797, 7.59, 12.607], [4.078, 10.335, 10.137], [2.856, 9.693, 6.197], [6.612, 7.467, 15.196], [2.234, 5.917, 10.35], [3.459, 5.836, 9.28], [6.672, 8.115, 10.892], [2.52, 1.608, 14.955], [8.104, 3.951, 9.168], [0.556, 2.949, 9.159], [3.469, 4.04, 6.917], [0.488, 8.81, 13.513], [7.447, 10.14, 6.944], [1.961, 2.278, 16.282], [5.882, 4.444, 12.39], [1.65, 0.768, 10.135], [8.2, 7.541, 15.008], [2.18, 3.256, 11.133], [3.98, 4.497, 8.422], [5.157, 0.792, 7.775], [0.427, 6.859, 11.862], [9.147, 8.766, 11.606], [2.585, 10.116, 10.772], [7.414, 4.981, 6.881], [8.254, 8.111, 10.441], [8.759, 6.539, 10.245], [7.452, 6.891, 20.238], [6.84, 7.74, 18.45], [0.167, 1.744, 17.065], [0.993, 2.839, 18.704], [9.573, 0.508, 20.915], [3.1, 2.538, 13.792], [9.093, 5.956, 19.515], [10.491, 3.93, 13.809], [6.084, 2.669, 20.882], [7.755, 3.518, 18.945], [2.545, 9.807, 24.45], [5.961, 5.738, 20.232], [2.543, 3.122, 22.924], [6.062, 3.344, 17.954], [6.042, 8.371, 22.93], [9.664, 4.142, 19.048], [4.293, 6.968, 22.444], [4.405, 10.309, 19.738], [9.544, 9.803, 24.455], [7.793, 9.49, 22.637], [2.542, 1.746, 24.397], [9.649, 8.255, 20.558], [9.997, 3.803, 16.936], [4.295, 0.457, 24.022], [9.562, 9.88, 19.205], [5.642, 7.022, 16.996], [2.543, 6.997, 24.4], [0.793, 9.49, 22.634], [0.796, 6.969, 22.443], [10.4, 10.208, 16.968], [0.793, 4.24, 22.632], [6.043, 3.123, 22.925], [7.794, 0.456, 24.023], [2.541, 4.555, 24.451], [7.792, 6.97, 22.444], [9.403, 1.54, 18.676], [4.292, 1.719, 22.441], [7.794, 5.706, 24.023], [0.796, 1.718, 22.439], [9.544, 3.122, 22.924], [9.578, 3.073, 20.781], [6.045, 4.551, 24.454], [7.601, 10.193, 19.988], [4.293, 5.706, 24.025], [7.795, 1.718, 22.44], [6.092, 9.782, 18.773], [0.794, 5.706, 24.022], [9.544, 6.993, 24.397], [7.868, 1.718, 20.26], [4.294, 4.241, 22.636], [3.354, 5.27, 20.279], [9.544, 8.372, 22.928], [5.363, 9.363, 16.773], [4.296, 9.493, 22.633], [9.543, 1.742, 24.393], [5.931, 8.292, 20.766], [2.544, 8.373, 22.927], [4.457, 1.663, 20.275], [0.794, 0.457, 24.02], [0.976, 5.989, 15.74], [0.683, 1.573, 20.366], [6.199, 1.363, 18.782], [6.043, 9.8, 24.459], [2.475, 7.895, 20.77], [9.544, 4.553, 24.452], [2.582, 2.572, 20.725], [4.312, 7.044, 20.26], [8.512, 2.283, 13.163], [0.741, 7.004, 20.247], [6.044, 1.741, 24.392], [7.794, 4.241, 22.634], [6.041, 6.992, 24.4], [3.962, 6.502, 15.671], [0.892, 5.044, 19.843], [1.018, 10.484, 19.327], [4.562, 3.936, 11.617], [8.03, 9.871, 17.582], [2.602, 5.088, 17.57], [4.157, 3.009, 18.692], [2.194, 8.435, 15.641], [4.062, 6.693, 13.84], [5.136, 9.948, 15.161], [8.895, 6.476, 16.025], [2.94, 5.21, 13.394], [7.228, 2.194, 14.61], [4.332, 8.759, 14.086], [8.871, 1.271, 15.765], [8.157, 4.011, 15.067], [8.699, 9.082, 15.141], [1.054, 7.439, 18.27], [9.729, 4.852, 15.383], [5.565, 5.868, 13.163], [2.575, 4.117, 19.113], [3.088, 3.7, 12.518], [4.009, 7.318, 18.233], [2.179, 9.473, 14.029], [1.3, 0.618, 14.468], [6.135, 3.302, 13.494], [2.121, 6.896, 16.844]]}, "run_times": ["melt and quench of 2 cells with the learned potential PET-MAD, 64 runs (171 atoms): 3,231 to 6,951 s each on 4 vCPUs (AMD EPYC).", "r²SCAN relaxation, 127 runs (171 atoms): 97 to 907 s each on 16 vCPUs (AMD EPYC, Intel Xeon).", "HSE06 single point, 4 runs (171 atoms): 388 to 1,281 s each on 16 vCPUs (AMD EPYC, Intel Xeon)."]}